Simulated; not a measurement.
{"formula": "Ta2NbGa", "space_group": "P4/mmm", "property": "orbital make-up of the electronic states", "method": {"name": "r²SCAN, with Löwdin's projections of the states", "program": "our DFT code", "known_error": "In our tests on 61 crystals, our DFT code and VASP agreed within 0.05 eV on a centre and 1 point on a share nine times in ten, but another choice of orbitals often changes a share by 10 to 60% of itself, and typically moves a centre by 0.1 eV, or by 0.3 for an early metal's d and 0.7 for a metal's p."}, "notes": ["Our DFT code projects the states on free atoms' orbitals, made orthogonal by Löwdin's method, and our own script averages over energy, so counts and shares are approximate.", "A shell's centre is the mean energy of the middle 80% of its filled states, over all its element's atoms, and its marks are the means around their 10% and 90% points. Its count includes its share of the bonds, so a formally empty shell has one too.", "Energies are from the Fermi level, and states are counted down to −17 eV. A shell may have gaps between its marks, so its centre is a mean and needn't be a level. Weight in a distant band can pull a mark far out, and the centre too.", "Densities of states are of both spins, and are converged to about 5%, except beside narrow peaks and in dips. Those at the Fermi level are averaged over about 0.1 eV, so beside a steep edge they take in its tail.", "The rest of the states lies in shells that aren't named, such as most elements' outer s, or in no orbital, as between the atoms. Most metals' empty p shells aren't projected on, so their neighbours' counts and shares take in part of that weight.", "These states are calculated without spin–orbit coupling, which would split Ta 5d."], "structure": {"cell": {"a": 4.388, "c": 3.55}, "sites": [["Ta", "2e", 0, 0.5, 0.5], ["Nb", "1a", 0, 0, 0], ["Ga", "1c", 0.5, 0.5, 0]], "relaxed_in": "r²SCAN", "starting_structure": "a calculated one from the Alexandria database"}, "values": {"filled_shells": {"Ta 5d": {"electrons_per_atom": 3.9, "centre_eV": -2.21, "lower_mark_eV": -4.8, "upper_mark_eV": -0.6}, "Nb 4d": {"electrons_per_atom": 4.4, "centre_eV": -2.09, "lower_mark_eV": -4.4, "upper_mark_eV": -0.7}, "Ga 4s": {"electrons_per_atom": 1.0, "centre_eV": -7.52, "lower_mark_eV": -8.9, "upper_mark_eV": -4.5}, "Ga 4p": {"electrons_per_atom": 2.5, "centre_eV": -3.11, "lower_mark_eV": -5.6, "upper_mark_eV": -0.9}}, "states_at_the_fermi_level_per_eV_per_atom": 0.41, "mean_states_per_eV_per_atom_in_ranges_from_the_fermi_level": {"−1.5 to 0 eV": 0.82, "−0.3 to 0 eV": 0.35, "0 to 0.3 eV": 0.64, "0 to 1.5 eV": 0.58}, "shares_at_the_fermi_level_percent": {"Ta 5d": 68, "Nb 4d": 20, "Ga 4p": 3, "the rest": 9}, "states_at_the_fermi_level_per_eV_per_atom_of_its_element": {"Ta 5d": 0.55, "Nb 4d": 0.32, "Ga 4s": 0.003, "Ga 4p": 0.052}}, "ground_state": {"method": "r²SCAN", "program": "our DFT code", "energy_above_hull_meV_per_atom": 88, "magnetic_order": "none"}, "notes_on_the_results": {"notes": ["Within 1.5 eV of the Fermi level the density of states, per eV and atom and averaged over about 0.1 eV, is highest (1.31) at the lower end of that range. Within 1.5 eV of the Fermi level it is lowest (0.33) at −0.10 eV."]}, "run_times": {"this_property": ["Our DFT code, r²SCAN single point with density of states (4 atoms, 640 k-points, 4,275-point k-mesh for the density of states): 31 s on 4 vCPUs (Intel Xeon)."]}}